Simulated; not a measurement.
{"formula": "Rh3Bi2S2", "space_group": "R-3m", "property": "plasma frequency and Fermi velocity", "method": {"name": "r²SCAN", "program": "The DFT code and BoltzTraP2 26.3.1", "known_error": "In our tests on 28 metals, its plasma frequencies missed the measured ones by 13% in the median and were mostly too high, most of all in the magnets Fe and FeSn, at 1.7 and 2.6 times the measured."}, "notes": ["BoltzTraP2 interpolated the bands from 4336 irreducible k-points. The sums over the Fermi surface are at 300 K, without spin–orbit coupling. The plasma frequency is Drude's, unscreened. All electrons are taken to have one mean free path λ, which isn't calculated. Correlations that make electrons heavier are left out.", "These are the figures of the magnetic order that is given, and can change much with that order."], "caution": "The crystal's structure or ground state is in some doubt; see the notes after the results.", "values": {"plasma_frequency_eV": 2.98, "rms_fermi_velocity_1e5_m_per_s": 3.82, "resistivity_times_mean_free_path_1e-16_ohm_m2": 25.0, "lowest_plasma_frequency_eV": 2.86, "highest_plasma_frequency_eV": 3.21, "resistivity_times_mean_free_path_along_best_axis_1e-16_ohm_m2": 23.7, "resistivity_times_mean_free_path_along_worst_axis_1e-16_ohm_m2": 25.7}, "structure": {"cell": {"a": 5.904, "c": 13.429}, "sites": [["Rh", "9d", 0.5, 0, 0.5], ["Bi", "3a", 0, 0, 0], ["Bi", "3b", 0, 0, 0.5], ["S", "6c", 0, 0, 0.2834]], "relaxed_in": "r²SCAN", "starting_structure": "a calculated one from the Alexandria database"}, "ground_state": {"method": "r²SCAN", "program": "dft", "energy_above_hull_meV_per_atom": 56, "magnetic_order": "antiferromagnetic", "kind_of_order_is_decided_in_this_method": false}, "notes_on_the_results": {"notes": ["The plasma frequency is 2.86 eV in the ab plane and 3.21 along c, with a root mean square of 2.98. On their own k-mesh, these sums have 0.45 states per eV and atom at the Fermi level.", "The resistivity times λ is 25.7 × 10⁻¹⁶ Ω m² in the ab plane and 23.7 along c, with a harmonic mean of 25.0.", "The remaining notes are on the crystal's structure and ground state.", "Another structure of this formula, one from the Materials Project in space group C2/m, lies 45 meV per atom below the crystal.", "The magnetic order is undecided, since the lowest states are too close to rank with confidence. DFT often gives a metal weak moments that the real one lacks, so this one's may not be real."]}, "run_times": {"this_property": ["r²SCAN single point with band energies, 21 runs (14 atoms, 392 k-points, spin-polarised): from 14 s (bands at 35 k-points) to 1.8 min (bands at 320 k-points) on 16 vCPUs, summing to 21 min.", "BoltzTraP2, band interpolation and Boltzmann transport, 5 runs (14 atoms, 12 bands): from 4 s (35 irreducible k-points) to 18 s (1,513 irreducible k-points) on 4 vCPUs (AMD EPYC), summing to 38 s.", "BoltzTraP2, band interpolation and Boltzmann transport (14 atoms, 12 bands, 4,336 irreducible k-points): 1.8 min on 32 vCPUs (AMD EPYC).", "Together these used 6.7 vCPU-hours."]}}